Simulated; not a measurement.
{"material": "amorphous Hf₇₀Al₂₂Zr₈ oxide", "nominal_atomic_percent": {"Al": 7.61, "Hf": 24.22, "O": 65.4, "Zr": 2.77}, "how_its_cells_were_made": "The learned potential PET-MAD-S 1.6 cooled 6 melts of about 100 atoms (starting temperature 4000 to 4500 K) at 88 to 270 K/ps, with its pressure corrected to DFT's, to 45% of their starting temperature, and then to 300 K in a few ps. VASP, in r²SCAN+rVV10 without spin, then relaxed each glass's atoms and volume at 0 K. Springs kept the hot anions from pairing. So fast a quench leaves more disorder than a real glass has, and the composition may really crystallise or unmix.", "cell": "Number 1 of 6. One cell's values scatter about the glass's.", "atoms_in_the_cell": {"Al": 8, "Hf": 24, "O": 66, "Zr": 3}, "structure": {"method": "A learned potential's quench, last relaxed in r²SCAN+rVV10 by our DFT code.", "cubic_cell_side_angstrom": 10.718, "positions_angstrom": {"Al": [[5.16, 9.98, 7.38], [6.4, 7.58, 5.79], [7.94, 7.06, 0.01], [1.88, 3.9, 2.32], [5.69, 2.98, 8.21], [9.27, 4.28, 9.38], [9.59, 9.14, 1.69], [9.48, 6.71, 7.15]], "Hf": [[5.29, 6.32, 8.92], [6.01, 10.66, 10.1], [2.96, 5.72, 0.35], [3.33, 9.11, 10.53], [1.62, 4.96, 8.15], [9.74, 2.83, 3.68], [3.07, 2.12, 6.34], [9.02, 8.73, 4.56], [5.46, 7.62, 2.04], [10.51, 5.75, 2.77], [2.15, 7.07, 5.75], [7.0, 0.1, 3.18], [6.39, 4.37, 0.65], [0.65, 1.98, 8.42], [1.76, 8.31, 2.69], [3.44, 2.09, 10.26], [0.71, 9.46, 7.76], [0.93, 0.99, 1.47], [8.58, 1.63, 0.8], [7.59, 5.4, 3.71], [8.35, 3.67, 6.44], [10.67, 7.51, 10.13], [4.27, 10.29, 4.62], [8.28, 0.84, 7.78]], "O": [[6.68, 4.53, 5.4], [0.3, 3.86, 9.29], [9.9, 0.03, 1.01], [8.92, 8.46, 0.18], [5.3, 1.15, 3.7], [1.18, 5.21, 1.34], [5.25, 1.69, 9.28], [8.14, 9.2, 2.68], [3.11, 5.74, 7.03], [6.02, 4.42, 9.2], [1.31, 0.62, 6.72], [5.3, 8.96, 5.95], [9.28, 5.94, 10.26], [8.18, 1.74, 2.87], [9.17, 4.59, 4.86], [5.66, 6.47, 6.94], [7.76, 10.2, 5.0], [5.04, 2.92, 0.8], [1.38, 9.04, 9.69], [10.65, 9.39, 3.31], [4.43, 9.62, 8.9], [2.51, 9.15, 4.36], [3.08, 4.22, 9.74], [2.79, 1.77, 8.39], [6.85, 0.49, 1.17], [6.75, 10.24, 8.06], [9.26, 2.7, 8.18], [1.36, 1.47, 10.3], [4.45, 3.47, 7.1], [3.73, 6.49, 4.68], [2.29, 8.63, 6.93], [8.84, 5.18, 7.79], [10.03, 7.99, 8.26], [1.43, 3.29, 6.94], [6.19, 4.16, 2.72], [8.21, 7.49, 6.1], [10.51, 9.25, 5.88], [8.13, 3.5, 10.63], [0.37, 1.28, 3.54], [9.06, 6.92, 3.58], [5.05, 5.86, 0.44], [7.17, 6.43, 1.5], [2.77, 0.97, 4.58], [6.95, 2.33, 7.2], [3.33, 7.6, 1.59], [1.07, 6.86, 3.99], [0.5, 6.18, 6.8], [4.44, 0.56, 6.45], [8.95, 4.5, 2.45], [6.33, 7.01, 4.08], [1.99, 9.9, 1.49], [1.38, 6.26, 9.7], [6.88, 7.21, 9.39], [4.05, 0.28, 0.26], [0.71, 4.05, 3.59], [3.75, 3.44, 4.67], [9.22, 2.07, 5.57], [5.53, 8.82, 0.51], [0.15, 7.65, 1.52], [2.57, 2.32, 1.82], [3.65, 7.23, 9.69], [7.91, 0.91, 9.72], [3.46, 4.66, 2.18], [10.16, 0.28, 8.32], [10.31, 2.52, 1.48], [5.33, 9.34, 3.16]], "Zr": [[1.0, 10.66, 4.82], [4.64, 5.03, 5.68], [4.54, 2.92, 2.84]]}}, "density": {"method": "The volume that VASP's r²SCAN+rVV10 gave after the learned potential's quench.", "known_error": "It was 4% from the measured density (root mean square) in 45 oxide glasses and dense films.", "g_per_cm3": 7.86}, "thermal_conductivity": {"method": "Calculated by the harmonic theory of Allen and Feldman, in r²SCAN+rVV10 without spin, by our plane-wave PAW DFT code. That relaxed the cell's atoms again at its volume, to 0.003 eV/Å, and found its force constants by perturbation theory, at 500 eV and Γ. They were interpolated to 4×4×4 wavevectors, with the long-ranged forces of the Born charges. A mode's diffusivity sums its couplings to the others by the heat flux, and we gave that sum's delta function a Gaussian's standard deviation of 1.2 meV, which is four spacings of the lower half of the modes. The modes have Bose–Einstein statistics, and the structure is frozen at every temperature. Anharmonicity, the long free paths of sound waves, any electrons' heat and a film's interfaces are left out.", "known_error": "It usually reads low, and it failed its check on films. For about 55 bulk oxide glasses at room temperature, it gave a median 0.8 of the measured value, and 0.65 to 1.1 for eight in ten. About a quarter of those were measured as diffusivities, which we multiplied by our own heat capacities. For 19 oxide and nitride films the median was 0.8 too, but that range was 0.5 to 1.6, and it predicted the changes between one laboratory's films no better than assuming none. In–Zn and In–Ga–Zn oxides read 0.45 to 0.75, and no oxide of Hf or Zr could be checked. Other temperatures are nearly unchecked, and the cold values can be much lower still, as Si₃N₄'s was at 100 K.", "at_300_k_w_per_m_k": 0.784, "along_x_y_and_z_at_300_k_w_per_m_k": [0.812, 0.77, 0.771], "by_temperature_w_per_m_k": {"100 K": 0.362, "150 K": 0.513, "200 K": 0.632, "250 K": 0.72, "300 K": 0.784, "400 K": 0.866, "500 K": 0.912, "600 K": 0.939}}, "dielectric_response": {"method": "Perturbation theory in r²SCAN+rVV10 by our DFT code, on a shifted 2×2×2 mesh, with the ions' part from the harmonic modes at Γ. One soft mode can dominate that part in a cell.", "known_error": "These weren't themselves checked against measurements. In 356 oxide cells both constants were a median 2% above those of a method in VASP, whose static constant erred by about 25% against measured oxides. That one was 1.6 to 1.8 times too high for five of nine films with much La or Zr, and only 0.4 to 0.6 of the four highest measured constants, those of Nb₂O₅, SrTa₂O₆, LaLuO₃ and a bismuth borate.", "electronic_dielectric_constant": 4.06, "static_dielectric_constant": 15.2, "mean_born_charges_e": {"Al": 2.98, "Hf": 4.88, "O": -2.37, "Zr": 5.07}}, "notes_on_the_results": {"remarks": ["1 of the 6 melts showed Bragg peaks at first, and ended amorphous only when cooled again, faster."]}, "run_times": ["r²SCAN+rVV10 relaxation, perturbation theory with a field and Allen–Feldman sums in our DFT code (101 atoms): 742 s on 16 vCPUs (AMD EPYC)."]}